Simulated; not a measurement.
{"formula": "CuAg2Zn6", "space_group": "Cmmm", "property": "electric field gradients and quadrupole couplings", "method": {"name": "r²SCAN", "program": "dft", "known_error": "In our tests on 74 crystals, 83 quadrupole couplings of various elements lay typically 10% from the measured ones, and within 25% four times in five, though small ones can be far off."}, "notes": ["The gradients are for atoms at rest. Vzz is the tensor's principal value of largest size. A coupling is the size of eQVzz/h, for the isotope's tabulated quadrupole moment Q (Stone, IAEA, INDC(NDS)-0833, 2021). A site's number counts its element's sites in the structure's order."], "caution": "Some of these results are doubtful; see the notes after them.", "values": {"sites": {"Cu": {"Vzz_1e21_V_per_m2": 2.8, "asymmetry": 0.13, "Vzz_axis": "along c", "isotope": "63Cu", "quadrupole_coupling_size_MHz": 14.9, "highest_NQR_line_MHz": 7.46}, "Ag": {"Vzz_1e21_V_per_m2": 1.86, "asymmetry": 0.57}, "Zn1": {"Vzz_1e21_V_per_m2": 1.7, "asymmetry": 0.21, "isotope": "67Zn", "quadrupole_coupling_size_MHz": 5.03, "highest_NQR_line_MHz": 1.5}, "Zn2": {"Vzz_1e21_V_per_m2": 3.93, "asymmetry": 0.48, "isotope": "67Zn", "quadrupole_coupling_size_MHz": 11.6, "highest_NQR_line_MHz": 3.34}}}, "structure": {"cell": {"a": 7.253, "b": 13.105, "c": 2.836}, "sites": [["Cu", "2a", 0, 0, 0], ["Ag", "4j", 0, 0.3175, 0.5], ["Zn", "4h", 0.3081, 0, 0.5], ["Zn", "8p", 0.1789, 0.1593, 0]], "relaxed_in": "r²SCAN", "starting_structure": "a calculated one from the Alexandria database"}, "ground_state": {"method": "r²SCAN", "program": "dft", "energy_above_hull_meV_per_atom": 76, "magnetic_order": "none"}, "notes_on_the_results": {"notes": ["By Löwdin's projections, Cu's d orbitals hold 9.83 electrons, and dxy + dx²−y² − (dxz + dyz)/2 − dz² is −0.03, with z along the axis of Vzz. These counts move charge from anions to cations, so they compare only between sites with like neighbours, and to about 0.03 electron. A positive imbalance makes Vzz more positive, but uneven p orbitals, which aren't counted, often outweigh it.", "At Ag, Zn1 and Zn2, a coarser mesh of k-points may change the gradient by up to a quarter, or by 0.04 × 10²¹ V/m² where it is small.", "The remaining notes are on the crystal's structure and ground state.", "The crystal's relaxation began in space group C2/m with 9 atoms in the primitive cell, and ended within 0.03 Å of the higher symmetry of space group Cmmm."]}, "run_times": {"this_property": ["r²SCAN single point with electric field gradients, 2 runs (9 atoms): 15 s (1,440 k-points) and 43 s (2,880 k-points) on 16 vCPUs (AMD EPYC).", "r²SCAN single point (9 atoms, 640 k-points): 19 s on 16 vCPUs (AMD EPYC).", "Together these used 21 vCPU-minutes."]}}